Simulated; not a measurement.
{"property": "segregation of a dopant, solute or vacancy to a planar fault", "host": "Al", "host_structure": "fcc", "fault": "intrinsic stacking fault on (1 1 1)", "guest": "Ga on a site of Al", "series": ["Guests on sites of Al at the intrinsic stacking fault on (1 1 1) in fcc Al"], "definition": "A segregation energy is that of the cell with the guest at a site, less that with it at the reference, 12.7 Å from the fault's middle. A negative one means that the fault binds the guest.", "method": "r²SCAN, with plane waves and PAW, in a fixed periodic cell of 132 sites, in which the faults lie 25 Å apart and the guest 9.8 Å from its images. The learned potential PET-MAD, which knows no charge, relaxed 15 starts, with the guest or its neighbours pushed off each site. r²SCAN relaxed every atom, from each ideal site, keeping each start's symmetry. The plane waves faded out smoothly about a cutoff of 360 eV, with Gaussian smearing of 0.2 eV, and energies are taken to zero width. It was relaxed on 4×4×1 k-points, and its energy is on 10×10×3. The DFT code's search for lower electronic states ran on each final structure, on the coarser mesh, and included magnetic ones. PBEsol and RPBE repeated the main sites as single points on r²SCAN's structures, at 300 and 300 eV. The structures were scaled by 1.005 for PBEsol and 1.018 for RPBE, which brings the pure host to that functional's own volume. There is no spin–orbit coupling, and no vibration or temperature. Neighbours are listed out to 3.45 Å, or to 1.22 times the nearest one's distance if that is more.", "known_errors": "No segregation energy has been checked directly. The changes that they imply in an intrinsic fault's energy missed their check against four measured alloys of Cu and Ag, with 5 to 10% of solute: all fell, as measured, but the median error was 75% (8 mJ/m²), and the three of Cu fell too far. Wider or longer cells, or denser k-meshes, moved the energies of ten substitutional solutes in nonmagnetic elemental metals by 0.005 eV (5%) on average, and at most by 0.02. Larger cells weren't tried in compounds. A search with three times the starts and no symmetry changed one of 13 cases drawn at random, none of them an interstitial, by over 0.01 eV. That was Ni in TiN, by 0.06, which can leave its site in several directions. A metal's expansion is an estimate, corrected by the finer mesh's stress and a guessed stiffness, and can differ by 0.05 Å from its relaxed structure's.", "segregation_energy_on_the_site_nearest_the_fault's_middle_eV": {"r2SCAN": -0.03, "PBEsol": -0.031, "RPBE": -0.033}, "agreement": "The methods agree on the sign. They span 0.003, or 10% of their mean size.", "sites": [{"height_ang": -1.17, "segregation_energy_eV": {"r2SCAN": -0.03, "PBEsol": -0.031, "RPBE": -0.033}, "r2SCAN": {"without_the_guest": {"stacking": "hexagonal", "neighbours_ang": "6 Al at 2.825, 3 Al at 2.836, 3 Al at 2.852"}, "neighbours_ang": "9 Al at 2.831, 3 Al at 2.867", "move_off_the_site_ang": 0.02, "segregation_on_the_coarser_mesh_eV": -0.024}}, {"height_ang": -3.49, "segregation_energy_eV": {"r2SCAN": 0.008, "PBEsol": 0.001, "RPBE": -0.001}, "r2SCAN": {"without_the_guest": {"stacking": "cubic", "neighbours_ang": "9 Al at 2.824, 3 Al at 2.836"}, "neighbours_ang": "3 Al at 2.819, 6 Al at 2.832, 3 Al at 2.856", "move_off_the_site_ang": 0.01, "segregation_on_the_coarser_mesh_eV": 0.015}}, {"height_ang": -5.79, "segregation_energy_eV": {"r2SCAN": -0.01}, "r2SCAN": {"without_the_guest": {"stacking": "cubic", "neighbours_ang": "9 Al at 2.824, 3 Al at 2.826"}, "neighbours_ang": "9 Al at 2.832, 3 Al at 2.842", "move_off_the_site_ang": 0.01, "segregation_on_the_coarser_mesh_eV": -0.012}}, {"height_ang": -10.41, "segregation_energy_eV": {"r2SCAN": 0.002}, "r2SCAN": {"without_the_guest": {"stacking": "cubic", "neighbours_ang": "12 Al at 2.825"}, "neighbours_ang": "9 Al at 2.834, 3 Al at 2.838", "move_off_the_site_ang": 0.0, "segregation_on_the_coarser_mesh_eV": 0.003}}, {"height_ang": -12.72, "role": "the reference", "stands_at_eV": 0.0, "r2SCAN": {"without_the_guest": {"stacking": "cubic", "neighbours_ang": "12 Al at 2.826"}, "neighbours_ang": "12 Al at 2.834", "move_off_the_site_ang": 0.0}}], "change_in_the_fault's_energy_for_each_percent_of_those_sites_mJ_per_m2": {"about": "It's an estimate for dilute guests spread at random, with no segregation. One part sums the energies on the 6 atomic planes of Al nearest the fault, and is uncertain by about 0.7, from the reference alone. The other is from the clean fault's energies in the DFT code under biaxial strains of ±2%, as each per cent changes the lattice by +0.015%, taken as alike along all axes.", "r2SCAN": -1.5, "its_parts": {"from_the_sites": -1.5, "from_the_lattice": 0.0}}, "relaxation_volume_at_the_reference_from_the_cell's_pressure_r2SCAN_ang3": 0.7, "clean_fault_r2SCAN": {"energy_mJ_per_m2": 159, "expansion_along_the_normal_ang": 0.05, "volume_for_each_site_ang3": 15.98}, "perfect_crystal_r2SCAN": {"space_group": "Fm-3m (225)", "unstrained_cell_to_which_the_indices_refer": {"a_ang": 3.995, "b_ang": 3.995, "c_ang": 3.995, "alpha": 90.0, "beta": 90.0, "gamma": 90.0}, "bulk_modulus_at_fixed_shape_and_sites_GPa": 92}, "structures_r2SCAN": {"about": "The atoms are those nearest the guest, in Å from it, with z along the fault's normal.", "cell_ang": [[8.475, -4.893, 0.0], [0.0, 9.786, 0.0], [0.0, 0.0, 25.431]], "at_a_height_of_-1.17_ang": ["Ga 0.000 0.000 0.000", "Al 1.418 0.819 -2.307", "Al 0.000 -1.638 -2.307", "Al -1.418 0.819 -2.307", "Al 1.419 2.451 0.023", "Al 2.832 0.003 0.023", "Al -1.414 -2.454 0.023", "Al 1.414 -2.454 0.023", "Al -2.832 0.003 0.023", "Al -1.419 2.451 0.023", "Al 1.414 0.816 2.357", "Al 0.000 -1.633 2.357", "Al -1.414 0.816 2.357", "Al -2.820 -1.628 -2.294", "Al 2.820 -1.628 -2.294", "Al 0.000 3.257 -2.294", "Al -2.818 -1.627 2.351", "Al 2.818 -1.627 2.351", "Al 0.000 3.254 2.351", "Al 0.000 0.000 4.668", "Al -1.412 -0.815 -4.603", "Al 0.000 1.631 -4.603", "Al 1.412 -0.815 -4.603", "Al -4.235 -2.445 0.024", "Al 1.411 -4.082 -2.296", "Al 0.000 4.890 0.024", "Al -2.829 3.263 -2.296", "Al 4.235 -2.445 0.024", "Al 1.411 -4.081 2.355", "Al -2.829 3.263 2.355"], "at_the_reference": ["Ga 0.000 0.000 0.000", "Al 1.417 2.453 0.000", "Al 2.833 0.000 0.000", "Al -1.417 -2.453 0.000", "Al 1.417 -2.453 0.000", "Al -2.833 0.000 0.000", "Al -1.417 2.453 0.000", "Al 1.416 0.817 -2.318", "Al -1.416 -0.817 2.318", "Al 1.416 -0.817 2.318", "Al 0.000 -1.635 -2.318", "Al 0.000 1.635 2.318", "Al -1.416 0.817 -2.318", "Al 2.821 1.629 2.309", "Al -2.821 -1.629 -2.309", "Al 0.000 -3.257 2.309", "Al 2.821 -1.629 -2.309", "Al -2.821 1.629 2.309", "Al 0.000 3.257 -2.309", "Al -4.237 -2.446 0.000", "Al 0.000 4.893 0.000", "Al -4.237 2.446 0.000", "Al 2.828 -3.263 2.310", "Al 1.412 -4.080 -2.310", "Al -1.412 4.080 2.310", "Al -2.828 3.263 -2.310", "Al 1.412 0.815 4.621", "Al -1.412 -0.815 -4.621", "Al 0.000 -1.630 4.621", "Al 1.412 -0.815 -4.621"]}, "run_times": ["r²SCAN relaxation of the perfect crystal, in the DFT code (1 atoms): 9 s on 8 vCPUs (AMD EPYC).", "r²SCAN relaxation of a fault, with single points of it and of the perfect crystal, in the DFT code (11 atoms): 44 s on 16 vCPUs (AMD EPYC).", "a search of a guest's sites and forms on the learned potential PET-MAD (132 atoms): 53 s on 16 vCPUs (AMD EPYC).", "r²SCAN runs of the wide cell without a guest, in the DFT code, 2 runs (132 atoms): 49 to 66 s each on 16 vCPUs (AMD EPYC).", "r²SCAN relaxation and single point of a guest at one site, in the DFT code, 5 runs (132 atoms): 178 to 284 s each on 16 vCPUs (AMD EPYC).", "PBEsol search for the perfect crystal's volume, in the DFT code (1 atoms): 4 s on 8 vCPUs (AMD EPYC).", "PBEsol single points on r²SCAN's structures, in the DFT code, 3 runs (132 atoms): 101 to 127 s each on 16 vCPUs (AMD EPYC).", "RPBE search for the perfect crystal's volume, in the DFT code (1 atoms): 5 s on 8 vCPUs (AMD EPYC).", "RPBE single points on r²SCAN's structures, in the DFT code, 3 runs (132 atoms): 101 to 117 s each on 16 vCPUs (AMD EPYC)."]}